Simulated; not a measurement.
{"formula": "RbAm(NH2)3", "space_group": "C2/c", "property": "magnetic ground state among collinear orders", "method": {"name": "r²SCAN", "program": "dft", "known_error": "On compounds of Ce, Yb and the actinides in our tests, it told rightly whether a magnet has a net moment or is an antiferromagnet in 29 of 41, and gave moments to 30 of 43 that have no magnetic order."}, "notes": ["The moments are spins alone, and a site's is that within a sphere whose radius is about 0.4 of its atom's shortest bond.", "The values with spin–orbit coupling rest on a further run, with no atom moved and the spins started along c. All the others leave it out.", "Nearly all the compounds of Am from which the hull is built are copies of like elements' compounds, so a missing competing phase is likelier than usual.", "A partly filled 5f shell has several states in r²SCAN, and a calculation can end in one that is up to 0.1 eV per atom above the lowest, with another gap and another ranking of the magnetic orders. In our tests, r²SCAN's volumes for metals with moments on americium ran from 4 to 15% too large. In our tests against measurement, r²SCAN bound trivalent americium too weakly, by about 0.8 eV for each Am atom, and tetravalent by 0.4. So it can make americium divalent where it really isn't.", "The moments on americium are the spins alone, without the orbital moment. In trivalent americium, the usual kind, the orbital moment cancels the spin, so americium may really have no moment.", "DFT can miss strong correlation in the 5f bands of americium, so the real states at the Fermi level may be quite different.", "Without a U, r²SCAN can turn an insulating salt or complex with moments into a metal.", "r²SCAN can give a metal moments that are too large, or that the real one lacks, and can choose the wrong order."], "caution": "Some of these results are doubtful; see the notes after them.", "values": {"magnetic_order": "antiferromagnetic", "kind_of_order_is_decided_in_this_method": false, "net_moment_μB_per_formula_unit": 0.0, "site_moments_μB": {"Am": [6.19, -6.19]}, "with_spin_orbit": {"sizes_of_spin_moments_μB": {"Am": 5.99}}, "without_it_on_the_same_k_points": {"sizes_of_spin_moments_μB": {"Am": 6.19}}, "list_of_orders": [{"order": "the ground state's order (spins opposed in none of the Am–Am pairs at 3.52 Å, all at 6.77 Å, 1/3 at 7.04 Å and all at 7.17 Å)", "energy_meV_per_magnetic_atom": -0.4}, {"order": "spins opposed in none of the Am–Am pairs at 3.52 Å, none at 6.77 Å, 2/3 at 7.04 Å and none at 7.17 Å", "energy_meV_per_magnetic_atom": 0.0}, {"order": "parallel spins", "energy_meV_per_magnetic_atom": 0}, {"order": "spins opposed in half of the Am–Am pairs at 3.52 Å, half at 6.77 Å, 1/3 at 7.04 Å and all at 7.17 Å", "energy_meV_per_magnetic_atom": 34}, {"order": "spins opposed in all of the Am–Am pairs at 3.52 Å, all at 6.77 Å, none at 7.04 Å and none at 7.17 Å", "energy_meV_per_magnetic_atom": 66}]}, "structure": {"cell": {"a": 7.171, "b": 12.107, "c": 7.038, "beta": 110.93}, "sites": [["Rb", "4e", 0, 0.292, 0.25], ["Am", "4a", 0, 0, 0], ["N", "4e", 0, 0.8398, 0.25], ["N", "8f", 0.2536, 0.0792, 0.3495], ["H", "8f", 0.1099, 0.2133, 0.8336], ["H", "8f", 0.1439, 0.4836, 0.6088], ["H", "8f", 0.1647, 0.3593, 0.683]], "relaxed_in": "r²SCAN", "starting_structure": "a guess, made by putting other elements into another crystal's structure, with its cell estimated from like compounds, by learned potentials and a fit to DFT's volumes"}, "ground_state": {"method": "r²SCAN", "program": "dft", "energy_above_hull_meV_per_atom": 40}, "notes_on_the_results": {"notes": ["By their coarse meshes of k-points, the list's energies can be several meV off.", "The magnetic order is undecided, since the lowest states are too close to rank with confidence. One of them has a net moment of 6.8 μB per formula unit, and the values are for another. Spins are parallel out to 3.52 Å, and opposed in all of the Am–Am pairs at 6.77 Å and in 1/3 at 7.04 Å. The spins form alternating (110) layers, 5.9 Å apart.", "This is the lowest state found from 11 collinear starts. The list's distances and energies, per Am, are from rougher runs with fewer k-points, on the structure relaxed from parallel spins. With the full k-points, and relaxed only where that promised a gain, this state lies 1.1 meV per Am below parallel spins. Relaxing this order promised next to no gain, so its structure is the one to which the parallel start relaxed. The list leaves out further states, from +43 up.", "Spin–orbit coupling takes the ground state's density of states at the Fermi level from 0.09 to 0.23 per eV per atom."]}}